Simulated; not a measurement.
{"formula": "LaScTeO6", "space_group": "P-31c", "property": "Bader charges", "method": {"name": "r²SCAN, with Bader's analysis of the density", "program": "our DFT code", "known_error": "In our tests on over 100 crystals, our DFT code's and VASP's mean charges of an element differed by 0.01 e in the median, and by about 0.3 e at most, in perchlorates, where our DFT code's match a calculation with all the electrons."}, "notes": ["A Bader charge is not an oxidation state: in a salt it's usually smaller, and in an alloy it also counts how the atoms share the space.", "Our own script averages the atoms' charges, and gives any maximum of the density on a bond between two like atoms of a non-metal or metalloid to those atoms.", "The values leave out spin–orbit coupling.", "The remaining notes are on the crystal's structure and ground state.", "The gap in r²SCAN is typically 20 to 30% too narrow, by our tests."], "structure": {"cell": {"a": 5.348, "c": 10.247}, "sites": [["La", "2b", 0, 0, 0], ["Sc", "2c", "1/3", "2/3", 0.25], ["Te", "2d", "2/3", "1/3", 0.25], ["O", "12i", 0.0249, 0.3809, 0.6437]], "relaxed_in": "r²SCAN", "starting_structure": "a calculated one from the Alexandria database"}, "values": {"mean_charges_e": {"La": 2.31, "Sc": 2.12, "Te": 3.44, "O": -1.31}, "mean_basin_volumes_Å3": {"La": 19.4, "Sc": 8.4, "Te": 8.4, "O": 15.1}}, "ground_state": {"method": "r²SCAN", "program": "our DFT code", "energy_above_hull_meV_per_atom": 7, "magnetic_order": "none"}, "run_times": {"this_property": ["Our DFT code, r²SCAN single point with Bader charges (18 atoms, 196 k-points): 17 s on 4 vCPUs (AMD EPYC)."]}}